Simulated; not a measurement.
{"series": "Ions by the loss of X from Al(NMe2)X, in the gas", "what_changes": "the ligand X", "about": "These values are gathered from the members' own records, and the series may have further members that aren't given here. A pair of members is compared in the methods that have both. The methods disagree on it if two put it in opposite orders, each by more than any stated margin, and it's otherwise too close to tell if one is within that margin. Signs are counted likewise. A percentage is null where the mean size is within the margin. Agreement between methods doesn't show that they're right.", "quantities": [{"quantity": "the threshold at 0 K of dissociative attachment, with the electron on what is lost, in eV", "methods_and_checks": ["A threshold is the least energy that an electron has to bring for the parts at rest, with no barrier or resonance calculated, and a negative one means that the step gives out energy. Single points in PySCF, in a triple-zeta basis with diffuse functions (quadruple zeta for CCSD(T)), on ωB97X-D3(BJ) structures, with a shared spin–orbit shift and, unless the value is vertical, zero-point energy. A member may never have been made. Each ion has the lowest form that any start reached. Other isomers weren't searched for, and may lie lower. Thresholds of attachment aren't checked against measurements."], "members": [{"member": "e⁻ + AlH(NMe2) → Al(NMe2) + H⁻ (X = H)", "ωB97M-V": 0.86, "PBE0-D3(BJ)": 1.21, "r²SCAN-D4": 1.31, "B2GP-PLYP-D3(BJ)": 1.23, "CCSD(T)": 1.04}, {"member": "e⁻ + AlMe(NMe2) → Al(NMe2) + CH3⁻ (X = Me)", "ωB97M-V": 1.48, "PBE0-D3(BJ)": 1.82, "r²SCAN-D4": 1.9, "B2GP-PLYP-D3(BJ)": 1.67, "CCSD(T)": 1.58}, {"member": "e⁻ + AlCl(NMe2) → Al(NMe2) + Cl⁻ (X = Cl)", "ωB97M-V": -0.4, "PBE0-D3(BJ)": -0.09, "r²SCAN-D4": 0.06, "B2GP-PLYP-D3(BJ)": -0.18, "CCSD(T)": -0.23}, {"member": "e⁻ + Al(NMe2)2 → Al(NMe2) + NMe2⁻ (X = NMe2, dimethylamido)", "ωB97M-V": 1.33, "PBE0-D3(BJ)": 1.57, "r²SCAN-D4": 1.66, "B2GP-PLYP-D3(BJ)": 1.55, "CCSD(T)": 1.5}], "agreement": {"margin": 0.05, "all methods": {"on_each_member's_sign": {"agree": 3, "disagree": 1}, "on_each_pair's_order": {"agree": 6, "disagree": 0}}, "PBE0-D3(BJ) against ωB97M-V": {"on_each_member's_sign": {"agree": 4, "disagree": 0}, "on_each_pair's_order": {"agree": 6, "disagree": 0}, "mean_difference": 0.31, "mean_absolute_difference_as_percent_of_the_mean_size": 30.5, "mean_absolute_difference_in_changes_between_members_as_percent_of_their_mean_size": 5.9}, "r²SCAN-D4 against ωB97M-V": {"on_each_member's_sign": {"agree": 3, "disagree": 1}, "on_each_pair's_order": {"agree": 6, "disagree": 0}, "mean_difference": 0.415, "mean_absolute_difference_as_percent_of_the_mean_size": 40.8, "mean_absolute_difference_in_changes_between_members_as_percent_of_their_mean_size": 6.9}, "B2GP-PLYP-D3(BJ) against ωB97M-V": {"on_each_member's_sign": {"agree": 4, "disagree": 0}, "on_each_pair's_order": {"agree": 6, "disagree": 0}, "mean_difference": 0.25, "mean_absolute_difference_as_percent_of_the_mean_size": 24.6, "mean_absolute_difference_in_changes_between_members_as_percent_of_their_mean_size": 8.8}, "CCSD(T) against ωB97M-V": {"on_each_member's_sign": {"agree": 4, "disagree": 0}, "on_each_pair's_order": {"agree": 6, "disagree": 0}, "mean_difference": 0.155, "mean_absolute_difference_as_percent_of_the_mean_size": 15.2, "mean_absolute_difference_in_changes_between_members_as_percent_of_their_mean_size": 3.9}}}, {"quantity": "the threshold at 0 K of dissociative ionisation, in eV", "methods_and_checks": ["A threshold is the least energy that an electron has to bring for the parts at rest, with no barrier or resonance calculated, and a negative one means that the step gives out energy. Single points in PySCF, in a triple-zeta basis with diffuse functions (quadruple zeta for CCSD(T)), on ωB97X-D3(BJ) structures, with a shared spin–orbit shift and, unless the value is vertical, zero-point energy. A member may never have been made. Each ion has the lowest form that any start reached. Other isomers weren't searched for, and may lie lower. The check that follows covers only the members that are marked as within it. On 16 measured thresholds of dissociative ionisation (of halomethanes, three hydrides and three carbonyls), ωB97M-V is off by a mean of 0.25 eV (2.1%), which passes the limit of 3% that was set beforehand, as do its trends."], "members": [{"member": "e⁻ + AlH(NMe2) → Al(NMe2)⁺ + H + 2 e⁻ (X = H)", "ωB97M-V": 9.32, "PBE0-D3(BJ)": 9.5, "r²SCAN-D4": 9.7, "B2GP-PLYP-D3(BJ)": 9.53, "CCSD(T)": 9.67}, {"member": "e⁻ + AlMe(NMe2) → Al(NMe2)⁺ + CH3 + 2 e⁻ (X = Me)", "ωB97M-V": 9.24, "PBE0-D3(BJ)": 9.45, "r²SCAN-D4": 9.47, "B2GP-PLYP-D3(BJ)": 9.42, "CCSD(T)": 9.54}, {"member": "e⁻ + AlCl(NMe2) → Al(NMe2)⁺ + Cl + 2 e⁻ (X = Cl)", "ωB97M-V": 10.9, "PBE0-D3(BJ)": 11.13, "r²SCAN-D4": 11.33, "B2GP-PLYP-D3(BJ)": 11.12, "CCSD(T)": 11.2}, {"member": "e⁻ + Al(NMe2)2 → Al(NMe2)⁺ + NMe2 + 2 e⁻ (X = NMe2, dimethylamido)", "note": "ωB97M-V is 0.42 eV from CCSD(T) for this value, so the main value is unsure.", "ωB97M-V": 9.5, "PBE0-D3(BJ)": 9.67, "r²SCAN-D4": 9.77, "B2GP-PLYP-D3(BJ)": 9.8, "CCSD(T)": 9.92}], "agreement": {"margin": 0.05, "all methods": {"on_each_member's_sign": {"agree": 4, "disagree": 0}, "on_each_pair's_order": {"agree": 5, "disagree": 0, "too_close_to_tell": 1}}, "PBE0-D3(BJ) against ωB97M-V": {"on_each_member's_sign": {"agree": 4, "disagree": 0}, "on_each_pair's_order": {"agree": 5, "disagree": 0, "too_close_to_tell": 1}, "mean_difference": 0.197, "mean_absolute_difference_as_percent_of_the_mean_size": 2.0, "mean_absolute_difference_in_changes_between_members_as_percent_of_their_mean_size": 4.1}, "r²SCAN-D4 against ωB97M-V": {"on_each_member's_sign": {"agree": 4, "disagree": 0}, "on_each_pair's_order": {"agree": 6, "disagree": 0}, "mean_difference": 0.327, "mean_absolute_difference_as_percent_of_the_mean_size": 3.4, "mean_absolute_difference_in_changes_between_members_as_percent_of_their_mean_size": 13.8}, "B2GP-PLYP-D3(BJ) against ωB97M-V": {"on_each_member's_sign": {"agree": 4, "disagree": 0}, "on_each_pair's_order": {"agree": 6, "disagree": 0}, "mean_difference": 0.227, "mean_absolute_difference_as_percent_of_the_mean_size": 2.3, "mean_absolute_difference_in_changes_between_members_as_percent_of_their_mean_size": 7.2}, "CCSD(T) against ωB97M-V": {"on_each_member's_sign": {"agree": 4, "disagree": 0}, "on_each_pair's_order": {"agree": 6, "disagree": 0}, "mean_difference": 0.342, "mean_absolute_difference_as_percent_of_the_mean_size": 3.5, "mean_absolute_difference_in_changes_between_members_as_percent_of_their_mean_size": 7.9}}}]}